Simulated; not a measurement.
{"formula": "Na2NHSO3", "space_group": "Pccn", "property": "electric field gradients and quadrupole couplings", "method": {"name": "r²SCAN", "program": "dft", "known_error": "In our tests on 74 crystals, 83 quadrupole couplings of various elements lay typically 10% from the measured ones, and within 25% four times in five, though small ones can be far off."}, "notes": ["The gradients are for atoms at rest. Vzz is the tensor's principal value of largest size. A coupling is the size of eQVzz/h, for the isotope's tabulated quadrupole moment Q (Stone, IAEA, INDC(NDS)-0833, 2021). A site's number counts its element's sites in the structure's order.", "Our tests had no ²H, and no ¹⁴N in a molecule. Where water or a CH₃, NH₃ or NH₄ group turns, a measured coupling is an average, and can be far smaller.", "The remaining notes are on the crystal's structure and ground state.", "The gap in r²SCAN is typically 20 to 30% too narrow, by our tests."], "caution": "Some of these results are doubtful; see the notes after them.", "values": {"sites": {"Na1": {"Vzz_1e21_V_per_m2": 0.73, "asymmetry": 0.71, "Vzz_axis": "at 84° to its shortest bond (to O)", "isotope": "23Na", "quadrupole_coupling_size_MHz": 1.83, "highest_NQR_line_MHz": 0.988}, "Na2": {"Vzz_1e21_V_per_m2": -0.61, "asymmetry": 0.33, "Vzz_axis": "along its bonds to N and O", "isotope": "23Na", "quadrupole_coupling_size_MHz": 1.55, "highest_NQR_line_MHz": 0.786}, "N": {"Vzz_1e21_V_per_m2": 7.79, "asymmetry": 0.98, "isotope": "14N", "quadrupole_coupling_size_MHz": 3.85, "highest_NQR_line_MHz": 3.83}, "H": {"Vzz_1e21_V_per_m2": 3.81, "asymmetry": 0.11, "isotope": "2H", "quadrupole_coupling_size_MHz": 0.263, "highest_NQR_line_MHz": 0.205}, "S": {"Vzz_1e21_V_per_m2": -3.28, "asymmetry": 0.24, "isotope": "33S", "quadrupole_coupling_size_MHz": 5.5, "highest_NQR_line_MHz": 2.78}, "O1": {"Vzz_1e21_V_per_m2": 13.4, "asymmetry": 0.05, "isotope": "17O", "quadrupole_coupling_size_MHz": 8.29, "highest_NQR_line_MHz": 2.49}, "O2": {"Vzz_1e21_V_per_m2": 13.3, "asymmetry": 0.1, "isotope": "17O", "quadrupole_coupling_size_MHz": 8.26, "highest_NQR_line_MHz": 2.47}, "O3": {"Vzz_1e21_V_per_m2": 13.5, "asymmetry": 0.03, "isotope": "17O", "quadrupole_coupling_size_MHz": 8.36, "highest_NQR_line_MHz": 2.51}}}, "structure": {"cell": {"a": 8.1, "b": 16.697, "c": 5.8}, "sites": [["Na", "8e", 0.1088, 0.1686, 0.1347], ["Na", "8e", 0.1912, 0.5287, 0.3426], ["N", "8e", 0.0956, 0.6294, 0.0636], ["H", "8e", 0.18, 0.6713, 0.0144], ["S", "8e", 0.0317, 0.1184, 0.6376], ["O", "8e", 0.0372, 0.5723, 0.6636], ["O", "8e", 0.0943, 0.196, 0.7302], ["O", "8e", 0.1721, 0.073, 0.5385]], "relaxed_in": "r²SCAN", "starting_structure": "a calculated one from the Materials Project"}, "ground_state": {"method": "r²SCAN", "program": "dft", "energy_above_hull_meV_per_atom": 90, "magnetic_order": "none"}, "notes_on_the_results": {"notes": ["Where the asymmetry is near 1, Vzz's sign and axis say little."]}, "run_times": {"this_property": ["r²SCAN single point with electric field gradients (64 atoms, 60 k-points): 18 s on 16 vCPUs (AMD EPYC)."]}}